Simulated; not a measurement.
{"formula": "CdNiCl4", "space_group": "C2/m", "property": "refractive index and optical absorption", "method": {"name": "r²SCAN+U+rVV10 by independent particles, moved to HSE06's gap, without excitons, local fields, phonons or spin–orbit coupling", "program": "dft", "known_error": "We have no test on magnets, and in our tests on 54 other crystals with direct gaps over 1.2 eV, it missed the refractive index measured below the gap by 3% on average."}, "notes": ["In a magnet one shift for all transitions is crude, and those within an ion's own shell, which colour many such crystals, are missing. Local fields would lower the index and the absorption most for light polarised perpendicular to its layers. In our tests on four layered semiconductors, that index less the one within the layers was 0.2 to 0.6 too high, so a large birefringence may be half the real one, and a small one many times too small or of the wrong sign.", "The onsets share the error of HSE06's gap. In our tests on 44 magnetic insulators of 3d metals, HSE06 missed the measured gap, mostly an edge of absorption, by 0.7 eV on average, and was usually too wide.", "The remaining notes are on the crystal's structure and ground state.", "In our tests on five chlorides and bromides, the gap in r²SCAN with a U was up to 1.5 eV too narrow.", "r²SCAN+U+rVV10 can choose the wrong magnetic order, or give one to a crystal that really has none."], "values": {"refractive_index_at_long_wavelengths": 1.87, "electronic_permittivity": 3.51, "refractive_index_at_589_nm": 1.91, "refractive_index_at_589_nm_by_polarisation": {"nearly perpendicular to the bc plane": 1.87, "along b": 1.93, "at 3° from c": 1.93}, "birefringence_at_long_wavelengths": 0.06, "birefringence_at_589_nm": 0.065, "abbe_number": 35, "onset_of_direct_absorption_at_1_per_μm_eV": 4.58, "onset_above_band_gap_eV": 0.17, "onset_of_direct_absorption_at_10_per_μm_eV": 4.93, "direct_absorption_at_589_nm_per_μm": 0, "efficiency_of_an_ideal_solar_cell_0.5_μm_thick_by_direct_absorption_percent": 0.0}, "structure": {"cell": {"a": 11.726, "b": 3.621, "c": 6.399, "beta": 100.92}, "sites": [["Cd", "2a", 0, 0, 0], ["Ni", "2d", 0, 0.5, 0.5], ["Cl", "4i", 0.1165, 0, 0.3925], ["Cl", "4i", 0.377, 0, 0.1503]], "relaxed_in": "r²SCAN+U+rVV10 (U = 2.4 eV on Ni)", "starting_structure": "a calculated one from the Alexandria database"}, "ground_state": {"method": "r²SCAN+U+rVV10", "program": "dft", "energy_above_hull_meV_per_atom": 23, "magnetic_order": "antiferromagnetic"}, "notes_on_the_results": {"notes": ["Every transition is moved up by 1.07 eV, which makes the least direct gap 4.51 eV, as in HSE06. The band gap in HSE06 is 4.40 eV, and without phonons nothing is absorbed between the two.", "The transition across r²SCAN+U+rVV10's least direct gap is forbidden or nearly so: its Kane energy 2|p|²/m is under 0.01 eV. The first transition at that point whose mean Kane energy is 1 eV or more lies 2.29 eV higher.", "The polarisations' onsets lie close together: their spread, from where one reaches 1 per μm to where all do, is 0.03 eV.", "Up to 12 eV, the mean ε₂, smoothed by 0.1 eV, has peaks of 1.3 at 5.4 eV, 3.7 at 7.9 eV and 5.9 at 9.6 eV."]}, "run_times": {"this_property": ["HSE06 single point with band energies (12 atoms, 25 k-points, bands at 11 k-points, spin-polarised): 47 s on 16 vCPUs (Intel Xeon).", "r²SCAN+U+rVV10 single point with independent-particle optics (12 atoms, 144 k-points, 127 bands, k·p interpolation between the k-points, spin-polarised): 81 s on 16 vCPUs (Intel Xeon).", "r²SCAN+U+rVV10 single point with independent-particle optics (12 atoms, 144 k-points, 1 k-point for the optics, 34 empty bands, spin-polarised): 52 s on 16 vCPUs (Intel Xeon).", "Together these used 48 vCPU-minutes."]}}